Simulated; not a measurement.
{"formula": "Ta4CoP", "space_group": "P4/mcc", "property": "optical response and colour of a metal", "method": {"name": "r²SCAN", "program": "dft", "known_error": "In our tests on 21 metals, its reflectance near 633 nm missed the measured one by 4 percentage points in the median, but by 19 to 28 in copper, TiN and AuAl₂, and in an earlier test by 38 in VN."}, "notes": ["The spectrum is that of independent particles, without local fields or spin–orbit coupling. The free electrons' damping isn't calculated, but taken as 0.1 eV. The transitions between bands are smeared by 0.1 eV, and their lifetimes, which would smooth peaks and dips, are left out.", "A reflectance is a flat surface's at normal incidence, and the colour is that of its mirror reflection in daylight. They and ε are means over polarisations. The film is free-standing and has that mean ε, and the sunlight is AM1.5G. The sphere is far smaller than the wavelength, and a value for a range is a mean over photon energy.", "The lowest plasmon is taken as the first energy at which ε₁ rises through zero with an ε₂ under 2, or under 5 if that zero is sharp. The strongest peak of energy loss can lie far higher. Over 8 eV ε₁ often grazes zero, so the plasmon can be many eV wide, and another zero could have counted. Its energy hasn't been tested against measurement.", "The remaining notes are on the crystal's structure and ground state.", "A real form can lie above another if it is made at high pressure or temperature. DFT can also misrank two forms, as r²SCAN puts rutile above anatase, and hcp Co above bcc.", "r²SCAN puts the magnetic metals Cr, Fe and Co too low in energy beside many of their compounds, so one that has been made can seem unstable, most of all where that element is among its competing phases."], "values": {"unscreened_plasma_energy_of_free_electrons_eV": 2.13, "least_unscreened_plasma_energy_over_polarisations_eV": 1.97, "polarisation_of_plasmon_and_onset": "along c", "lowest_plasmon_eV": 19.71, "interband_onset_eV": null, "reflectance_percent": {"450 nm": 57, "550 nm": 56, "633 nm": 56, "650 nm": 56}, "permittivity_at_633_nm": {"ε1": 9.7, "ε2": 30}, "interband_ε2": {"0.5 eV": 74, "0.75 eV": 47, "1 eV": 38, "1.25 eV": 33, "1.5 eV": 31, "2 eV": 29, "3 eV": 22, "5 eV": 13}, "colour_CIELAB": {"L*": 80, "a*": 0, "b*": 0, "C*": 0}, "sunlight_absorbed_by_an_opaque_piece_percent": 42, "daylight_through_a_10_nm_film_percent": 15, "width_of_hyperbolic_range_eV": 0.0, "absorption_of_a_small_sphere_in_water_um2_per_um3": {"400 to 700 nm": 9.4, "700 to 1350 nm": 3.7}, "mean_interband_ε2_from_800_to_2500_nm": 41}, "structure": {"cell": {"a": 6.109, "c": 4.967}, "sites": [["Ta", "8m", 0.1566, 0.3319, 0], ["Co", "2a", 0, 0, 0.25], ["P", "2c", 0.5, 0.5, 0.25]], "relaxed_in": "r²SCAN", "starting_structure": "a calculated one from the Materials Project"}, "ground_state": {"method": "r²SCAN", "program": "dft", "energy_above_hull_meV_per_atom": 109, "magnetic_order": "none"}, "notes_on_the_results": {"notes": ["The DFT code found the electrons' ground state again for the spectrum, with its own PAW datasets, at the structure that an earlier build had relaxed. The spectrum's ε₁ includes, at each photon energy, the part from the empty bands above those that are summed, and from the atoms' cores where their datasets allow that.", "The free electrons' plasma energy is 2.13 eV (2.0 across c and 2.4 along c). The plasmon is given for light polarised along c, where the crystal conducts best. That polarisation's ε₁ first rises through zero at 0.70 eV, but with an ε₂ of 46 that is too damped to count as a plasmon. The lowest zero that is sharp, or has little loss, is the plasmon at 19.71 eV.", "For light polarised along c, the ε₂ of the transitions between bands is already over 1 at 0.3 eV, the lowest energy that is looked at, so no onset is given. A clear window, in which it stays under 1 just above the plasmon, is looked for only where the plasmon lies under 5 eV.", "At 633 nm, depending on the polarisation, it reflects 57% across c and 55% along c, a contrast of 2 points.", "The absorption of a small sphere of it in water has no strong, clear peak between 0.5 and 5 eV, but rises to 41 μm² per μm³ by 5 eV. The sphere's plasmon needs ε₁ near −3.5 and a small ε₂.", "From 2.65 eV to 3.62 eV, ε₁ is negative for one polarisation and positive for another, and that is the widest of several such stretches. But to count as hyperbolic it has to be larger in size than ε₂ in both, and no such range is 0.05 eV wide. Within that stretch it comes nearest at 3.33 eV, where ε is 1.6 + 17i across c and −1.6 + 17i along c.", "The remaining notes are on the crystal's structure and ground state.", "The crystal lies 109 meV per atom above another structure of this formula, one built by analogy with a form of Ta₄CoNi, in space group I422."]}, "run_times": {"this_property": ["r²SCAN single point with independent-particle optics (12 atoms, 300 k-points, 109 empty bands, k·p interpolation between 150 of the k-points): 30 s on 16 vCPUs (Intel Xeon)."]}}